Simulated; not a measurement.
{"formula": "C20H20MnN6O10", "space_group": "P-1", "property": "orbital make-up of the electronic states", "method": {"name": "r²SCAN+rVV10, with Löwdin's projections of the states", "program": "our DFT code", "known_error": "In our tests on 61 crystals, our DFT code and VASP agreed within 0.05 eV on a centre and 1 point on a share nine times in ten, but another choice of orbitals often changes a share by 10 to 60% of itself, and typically moves a centre by 0.1 eV, or by 0.3 for an early metal's d and 0.7 for a metal's p."}, "notes": ["Our DFT code projects the states on free atoms' orbitals, made orthogonal by Löwdin's method, and our own script averages over energy, so counts and shares are approximate.", "A shell's centre is the mean energy of the middle 80% of its filled states, over all its element's atoms, and its marks are the means around their 10% and 90% points. Its count includes its share of the bonds, so a formally empty shell has one too.", "Energies are from the valence-band top, and states are counted down to −12 eV. A shell may have gaps between its marks, so its centre is a mean and needn't be a level. Weight in a distant band can pull a mark far out, and the centre too.", "The shares of the highest filled and the lowest empty state are means over any states that are degenerate with them. Those within 0.3 eV can differ, since a flatter band nearby can outweigh that state.", "The rest of the states lies in shells that aren't named, such as most elements' outer s, or in no orbital, as between the atoms. Most metals' empty p shells aren't projected on, so their neighbours' counts and shares take in part of that weight.", "The remaining notes are on the crystal's structure and ground state.", "Without a U, the gap in r²SCAN+rVV10 of a compound with moments on an open d shell can be several times too narrow.", "r²SCAN+rVV10 can choose the wrong magnetic order, or give one to a crystal that really has none."], "caution": "Some of these results are doubtful; see the notes after them.", "values": {"filled_shells": {"Mn 3d": {"electrons_per_atom": 5.2, "centre_eV": -2.06, "lower_mark_eV": -5.0, "upper_mark_eV": -0.2}, "C 2p": {"electrons_per_atom": 2.5, "centre_eV": -6.34, "lower_mark_eV": -10.6, "upper_mark_eV": -2.6}, "O 2p": {"electrons_per_atom": 4.6, "centre_eV": -5.32, "lower_mark_eV": -9.8, "upper_mark_eV": -2.9}, "N 2p": {"electrons_per_atom": 3.0, "centre_eV": -7.25, "lower_mark_eV": -11.4, "upper_mark_eV": -3.2}, "H 1s": {"electrons_per_atom": 0.6, "centre_eV": -7.99, "lower_mark_eV": -11.2, "upper_mark_eV": -5.3}}, "shares_within_0.3_eV_of_the_valence_band_top_percent": {"Mn 3d": 60, "N 2p": 15, "O 2p": 11, "C 2p": 3, "H 1s": 1, "the rest": 10}, "shares_within_0.3_eV_of_the_conduction_band_bottom_percent": {"O 2p": 42, "C 2p": 32, "N 2p": 23, "Mn 3d": 1, "the rest": 3}, "shares_of_the_highest_filled_state_percent": {"Mn 3d": 60, "N 2p": 15, "O 2p": 11, "C 2p": 4, "H 1s": 1, "the rest": 9}, "shares_of_the_lowest_empty_state_percent": {"O 2p": 40, "C 2p": 36, "N 2p": 22, "the rest": 3}, "other_spins_edge_below_the_valence_band_top_eV": 1.4, "other_spins_edge_above_the_conduction_band_bottom_eV": 0.0, "top_and_bottom_have_opposite_spins": false}, "structure": {"cell": {"a": 5.624, "b": 7.702, "c": 12.512, "alpha": 81.35, "beta": 91.63, "gamma": 88.82}, "sites": [["Mn", "1a", 0, 0, 0], ["C", "2i", 0.0593, 0.613, 0.1294], ["C", "2i", 0.1767, 1.004, 0.235], ["C", "2i", 0.2149, 0.8918, 0.4312], ["C", "2i", 0.2892, 0.5076, 0.8832], ["C", "2i", 0.2987, 0.3403, 0.9381], ["C", "2i", 0.3112, 0.8982, 0.3292], ["C", "2i", 0.3323, 0.8051, 0.523], ["C", "2i", 0.3535, 0.2803, 0.5908], ["C", "2i", 0.4506, 0.2772, 0.49], ["C", "2i", 0.4745, 0.1914, 0.6817], ["O", "2i", 0.0021, 0.9078, 0.7442], ["O", "2i", 0.1332, 0.443, 0.4055], ["O", "2i", 0.2492, 0.9974, 0.1403], ["O", "2i", 0.2993, 0.9094, 0.9102], ["O", "2i", 0.3936, 0.3427, 0.3046], ["N", "2i", 0.0616, 0.5345, 0.8413], ["N", "2i", 0.0794, 0.266, 0.9299], ["N", "2i", 0.3168, 0.3608, 0.3934], ["H", "2i", -0.004, 0.648, 0.7972], ["H", "2i", 0.0449, 0.9576, 0.4354], ["H", "2i", 0.2431, 0.6276, 0.1524], ["H", "2i", 0.1863, 0.3497, 0.5968], ["H", "2i", 0.212, 0.9012, 0.8414], ["H", "2i", 0.2603, 0.8024, 0.6026], ["H", "2i", 0.4195, 0.6079, 0.871], ["H", "2i", 0.4467, 0.2692, 0.9822], ["H", "2i", 0.4527, 0.9623, 0.8915], ["H", "2i", 0.4012, 0.1919, 0.7608]], "relaxed_in": "r²SCAN+rVV10", "starting_structure": "a measured one from the Crystallography Open Database"}, "ground_state": {"method": "r²SCAN+rVV10", "program": "our DFT code", "energy_above_hull_meV_per_atom": 298, "magnetic_order": "ferromagnetic", "kind_of_order_is_decided_in_this_method": false}, "notes_on_the_results": {"notes": ["What a shell has below the lowest energy that is counted, as in the 2s bands of N, O and F, is left out, so its count can be short. That limit may run through a band here, so the marks and centres of C 2p, N 2p and H 1s may depend on it.", "The remaining notes are on the crystal's structure and ground state.", "Its volume ends 7% smaller than in the measured structure from which it began. The calculation leaves out thermal and zero-point expansion.", "The magnetic order is undecided, since the lowest states are too close to rank with confidence."]}, "run_times": {"this_property": ["Our DFT code, r²SCAN+rVV10 single point with density of states (57 atoms, 60 k-points, 400-point k-mesh for the density of states, spin-polarised): 6.4 min on 16 vCPUs (AMD EPYC)."]}}